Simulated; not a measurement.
{"material": "amorphous Pr₀.₆La₀.₄O₁.₀₉N₀.₂₇ on 4H-SiC", "family": "amorphous insulators on GaN and silicon carbide", "design": {"channel": "4H-SiC", "host": "Pr", "guest": "La", "share": 0.4, "nitrogen": 0.2}, "what": "one cell of amorphous Pr₀.₆La₀.₄O₁.₀₉N₀.₂₇", "formula": "La15Pr23N10O42", "method": "Quenched from the melt with the learned potential PET-MAD, which also gave the vibrations, and relaxed with its cell in r²SCAN (our DFT code). The gap with vibrations is from one snapshot, so its difference from the gap at rest is noisy. A gap is at Γ. It passes over one filled level for every 20 anions, and up to as many empty ones that are spread over fewer than ten atoms. The optical permittivity is from r²SCAN in VASP.", "check_against_measurements": {"summary": "Barriers for holes were compared with 18 photoemission values from three groups, mostly of simple oxides on GaN. A change of insulator within one group's values was 0.63 eV off, against 1.03 eV for predicting no change, but among the metal oxides alone it was hardly better than predicting no change. Barriers for electrons failed the same check (1.6 eV off, no better than no change), and oxynitrides, the interface's own dipole and the other properties are unchecked.", "properties": {"barrier for holes": {"bar": "missed, with an error in a change of 0.63 eV, where 0.5 was allowed and predicting no change gives 1.03", "least_change_taken_as_resolved": "0.65 eV"}}, "failed": {"barrier for electrons": "an error in a change of 1.63 eV, against a bar of 0.50 and 1.60 for predicting no change"}}, "known_limit": "Against 12 measured cases on GaN and SiC, ten of this method's conduction edges were within about 0.8 eV, as often high as low. MgO's was about 3 eV too low, and that of an oxide of Al and Ti 1.5 eV too high. So a change in the barrier for electrons between insulators was no better than predicting none. Where our DFT code holds a lanthanide's 4f shell in the core, it uses pslibrary's PAW files with an added f projector. That projector was set by agreement with VASP, so a repeat in VASP isn't wholly independent.", "caveats": ["The learned potential treated Pr as La. DFT has Pr with its 4f shell in the core, so the edges leave out any 4f levels.", "By our own rule, a cell is partly crystallised if its cations' strongest Bragg peak is over half a perfect crystal's. Glassy ones have 0.15 to 0.4 of it, and some lie between.", "The hybrid's gaps of these glasses can miss those of real films by about 2 eV either way. Silica's is 9.9 eV against a measured 8.9 (Afanas'ev and Stesmans, 2000), and MgO's barriers on GaN are 2.3 eV for holes and 0.1 for electrons, against a measured 1.2 and 2.8 (Supardan and colleagues, 2019)."], "quench_ps": 13.8, "partly_crystallised": false, "density_g_cm3": 5.972, "optical_permittivity_zz": 4.721, "gap_ev": {"r2scan": 2.29, "hse06": 2.968, "dielectric_dependent_pbe0": 3.421, "dielectric_dependent_pbe0_with_vibrations": 3.21}, "cations": {"La": {"anions_around": 5.2, "median_bond_angstrom": 2.446}, "Pr": {"anions_around": 5.652, "median_bond_angstrom": 2.42}}, "largest_force_left_ev_angstrom": 0.037, "structure_from_learned_potential": {"lattice_angstrom": [[11.978, 0.0, 0.0], [0.0, 11.978, 0.0], [0.0, 0.0, 11.978]], "sites_fractional": [["La", 0.0478, 0.5572, 0.7353], ["Pr", 0.354, 0.0246, 0.7719], ["Pr", 0.5715, 0.6218, 0.068], ["La", 0.5393, 0.4483, 0.4828], ["O", 0.429, 0.8488, 0.4584], ["La", 0.8237, 0.8852, 0.6823], ["Pr", 0.8124, 0.7241, 0.2338], ["Pr", 0.0784, 0.5401, 0.1407], ["O", 0.7643, 0.0507, 0.5898], ["La", 0.2772, 0.9769, 0.4517], ["N", 0.7559, 0.2313, 0.1322], ["O", 0.2156, 0.9291, 0.8881], ["La", 0.6747, 0.4784, 0.7637], ["Pr", 0.9511, 0.2125, 0.1872], ["N", 0.1012, 0.8998, 0.363], ["N", 0.5428, 0.3487, 0.6577], ["O", 0.6368, 0.8098, 0.6381], ["Pr", 0.4581, 0.1927, 0.3503], ["N", 0.403, 0.0961, 0.5563], ["Pr", 0.9787, 0.0142, 0.4613], ["Pr", 0.3635, 0.4292, 0.1649], ["N", 0.2218, 0.6644, 0.4852], ["La", 0.7213, 0.9825, 0.245], ["O", 0.9861, 0.8628, 0.58], ["O", 0.4527, 0.5892, 0.2206], ["Pr", 0.7384, 0.4156, 0.2073], ["Pr", 0.0759, 0.8749, 0.1695], ["N", 0.2927, 0.183, 0.8754], ["Pr", 0.3371, 0.6962, 0.3191], ["Pr", 0.7586, 0.2058, 0.4343], ["O", 0.6907, 0.5577, 0.5866], ["La", 0.0221, 0.2858, 0.6409], ["O", 0.9414, 0.406, 0.1164], ["La", 0.5784, 0.814, 0.8284], ["O", 0.2071, 0.68, 0.7677], ["O", 0.7667, 0.843, 0.3911], ["Pr", 0.1998, 0.4669, 0.4637], ["Pr", 0.5621, 0.9781, 0.5454], ["O", 0.6034, 0.0186, 0.069], ["Pr", 0.3596, 0.2747, 0.6326], ["O", 0.8239, 0.306, 0.6004], ["O", 0.6138, 0.0756, 0.3816], ["O", 0.5997, 0.7989, 0.2069], ["O", 0.0935, 0.1445, 0.5469], ["O", 0.9549, 0.9821, 0.8171], ["O", 0.5674, 0.4272, 0.0854], ["N", 0.7001, 0.2866, 0.8657], ["O", 0.0024, 0.68, 0.2599], ["O", 0.4537, 0.7798, 0.9774], ["O", 0.8749, 0.5075, 0.8348], ["Pr", 0.8417, 0.4753, 0.4855], ["La", 0.5923, 0.2297, 0.0332], ["O", 0.932, 0.1552, 0.9963], ["Pr", 0.6334, 0.7134, 0.4641], ["O", 0.6226, 0.3236, 0.3596], ["O", 0.7341, 0.5779, 0.3513], ["O", 0.0448, 0.2891, 0.835], ["Pr", 0.4604, 0.9014, 0.139], ["O", 0.6395, 0.6339, 0.8744], ["O", 0.9502, 0.7229, 0.76], ["N", 0.3658, 0.3488, 0.4507], ["La", 0.2229, 0.3616, 0.8917], ["O", 0.2216, 0.5242, 0.2755], ["O", 0.4304, 0.243, 0.162], ["O", 0.1946, 0.3931, 0.6776], ["O", 0.8708, 0.0901, 0.3208], ["O", 0.4581, 0.6236, 0.4827], ["O", 0.3573, 0.0364, 0.2648], ["O", 0.2029, 0.3091, 0.0829], ["O", 0.2729, 0.7963, 0.1515], ["La", 0.8606, 0.6855, 0.9324], ["Pr", 0.8749, 0.3363, 0.9413], ["O", 0.2727, 0.527, 0.0111], ["O", 0.2636, 0.8971, 0.6412], ["N", 0.8644, 0.8912, 0.1195], ["La", 0.2833, 0.1378, 0.0957], ["Pr", 0.2578, 0.7181, 0.9669], ["La", 0.0846, 0.0955, 0.9078], ["Pr", 0.3443, 0.7176, 0.613], ["La", 0.6606, 0.1958, 0.7086], ["N", 0.0176, 0.5121, 0.5505], ["O", 0.7567, 0.8494, 0.8682], ["O", 0.5473, 0.009, 0.7598], ["O", 0.7647, 0.6008, 0.0916], ["La", 0.0422, 0.7249, 0.4483], ["O", 0.8722, 0.3384, 0.3443], ["O", 0.0575, 0.6858, 0.0082], ["Pr", 0.1005, 0.8516, 0.7465], ["Pr", 0.8047, 0.0069, 0.979], ["O", 0.1074, 0.0608, 0.1101]]}, "structure_after_r2scan": {"lattice_angstrom": [[11.729, -0.033, 0.05], [-0.033, 12.255, -0.002], [0.05, -0.002, 11.87]], "sites_fractional": [["La", 0.0548, 0.5597, 0.7337], ["Pr", 0.356, 0.0276, 0.7671], ["Pr", 0.5684, 0.6206, 0.0721], ["La", 0.5344, 0.448, 0.4749], ["O", 0.4362, 0.8462, 0.4551], ["La", 0.8232, 0.8911, 0.6832], ["Pr", 0.8146, 0.723, 0.2299], ["Pr", 0.0786, 0.5458, 0.1375], ["O", 0.7714, 0.0531, 0.5843], ["La", 0.2827, 0.973, 0.4485], ["N", 0.7598, 0.2502, 0.1205], ["O", 0.2179, 0.9277, 0.8937], ["La", 0.6709, 0.4736, 0.7609], ["Pr", 0.9543, 0.2189, 0.1826], ["N", 0.0992, 0.9064, 0.367], ["N", 0.5357, 0.3467, 0.6514], ["O", 0.6323, 0.8066, 0.6321], ["Pr", 0.4615, 0.1919, 0.3498], ["N", 0.4059, 0.0944, 0.5603], ["Pr", 0.9822, 0.026, 0.4653], ["Pr", 0.3609, 0.426, 0.1722], ["N", 0.2112, 0.675, 0.4909], ["La", 0.7271, 0.9746, 0.2577], ["O", 0.9894, 0.8787, 0.5861], ["O", 0.4582, 0.5787, 0.2329], ["Pr", 0.7433, 0.4237, 0.2037], ["Pr", 0.0772, 0.8811, 0.1732], ["N", 0.2952, 0.1818, 0.8776], ["Pr", 0.3349, 0.691, 0.3187], ["Pr", 0.7601, 0.2107, 0.429], ["O", 0.6848, 0.5554, 0.5838], ["La", 0.021, 0.2932, 0.6418], ["O", 0.9434, 0.4129, 0.1097], ["La", 0.5739, 0.8035, 0.8243], ["O", 0.2186, 0.6852, 0.773], ["O", 0.7713, 0.8372, 0.3947], ["Pr", 0.2013, 0.4796, 0.4676], ["Pr", 0.5674, 0.9767, 0.5468], ["O", 0.612, 0.0152, 0.0781], ["Pr", 0.3512, 0.2741, 0.6194], ["O", 0.8153, 0.3089, 0.5955], ["O", 0.617, 0.0783, 0.3851], ["O", 0.5977, 0.7887, 0.2136], ["O", 0.0959, 0.1548, 0.5471], ["O", 0.9552, 0.9727, 0.8215], ["O", 0.563, 0.4283, 0.0821], ["N", 0.696, 0.2888, 0.8581], ["O", 0.0064, 0.6883, 0.2584], ["O", 0.4563, 0.7721, 0.9849], ["O", 0.8783, 0.5017, 0.8313], ["Pr", 0.8398, 0.4722, 0.4843], ["La", 0.5941, 0.2358, 0.0344], ["O", 0.9249, 0.149, 0.9948], ["Pr", 0.6301, 0.7083, 0.4614], ["O", 0.6223, 0.3244, 0.3539], ["O", 0.7408, 0.5806, 0.3501], ["O", 0.0454, 0.2824, 0.8369], ["Pr", 0.4641, 0.8973, 0.1412], ["O", 0.6363, 0.6288, 0.8729], ["O", 0.9518, 0.7189, 0.7485], ["N", 0.3604, 0.3472, 0.4385], ["La", 0.2249, 0.3554, 0.8942], ["O", 0.2175, 0.5272, 0.2781], ["O", 0.4282, 0.2456, 0.1664], ["O", 0.1977, 0.396, 0.6818], ["O", 0.8748, 0.0975, 0.3186], ["O", 0.4493, 0.6182, 0.4827], ["O", 0.3639, 0.0337, 0.2634], ["O", 0.1985, 0.3033, 0.0864], ["O", 0.2716, 0.7964, 0.1576], ["La", 0.857, 0.6768, 0.9232], ["Pr", 0.874, 0.3307, 0.9397], ["O", 0.265, 0.5289, 0.0211], ["O", 0.2645, 0.8995, 0.6419], ["N", 0.866, 0.8911, 0.1263], ["La", 0.2849, 0.1372, 0.0974], ["Pr", 0.2575, 0.7165, 0.9705], ["La", 0.0819, 0.0921, 0.9093], ["Pr", 0.3442, 0.7245, 0.6115], ["La", 0.6525, 0.1976, 0.705], ["N", 0.0173, 0.4988, 0.5533], ["O", 0.7532, 0.8413, 0.8695], ["O", 0.5503, 0.9984, 0.7592], ["O", 0.764, 0.6011, 0.091], ["La", 0.0328, 0.7409, 0.4496], ["O", 0.8762, 0.3421, 0.3395], ["O", 0.0552, 0.6845, 0.0008], ["Pr", 0.1038, 0.8488, 0.7519], ["Pr", 0.8008, 0.9955, 0.9815], ["O", 0.1041, 0.0656, 0.1174]]}, "run_times": ["r²SCAN and HSE06 on the channel's crystal in our DFT code (8 atoms): 8 s on 16 vCPUs (Intel Xeon).", "melt, quench and vibrations of the glass with PET-MAD, 6 runs (90 atoms): 618 to 2,422 s each on 4 vCPUs (AMD EPYC, Intel Xeon).", "r²SCAN relaxation of the glass in our DFT code, 6 runs (90 atoms): 426 to 1,039 s each on 16 vCPUs (Intel Xeon).", "levels of the glass in our DFT code, once with HSE06 and twice with dielectric-dependent PBE0, 6 runs (90 atoms): 264 to 1,221 s each on 16 vCPUs (AMD EPYC, Intel Xeon).", "melt and quench of the insulator on the channel with PET-MAD, 10 runs (266 atoms): 526 to 1,478 s each on 16 vCPUs (AMD EPYC, Intel Xeon).", "r²SCAN relaxation of the stack in our DFT code, 10 runs (362 atoms): 321 to 857 s each on 16 vCPUs (AMD EPYC, Intel Xeon)."]}